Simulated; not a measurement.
{"formula": "Ag3ZnF7", "space_group": "Cm", "property": "magnetic ground state among collinear orders", "method": {"name": "r²SCAN", "program": "dft", "known_error": "On insulators without a U in our tests, it told rightly whether a magnet has a net moment or is an antiferromagnet in 124 of 135, missed measured ordered moments by 0.4 μB on average, and gave an order to 9 of 22 that really have none. Its competing phases and elements may have used one too. Put on one zero, their energies agreed within 0.13 meV per atom in nine of ten, but about one magnetic run in fifty ended in another state."}, "notes": ["The moments are spins alone, and a site's is that within a sphere whose radius is about 0.4 of its atom's shortest bond.", "A label such as Ag2 counts that element's sites, in the structure's order."], "caution": "Some of these results are doubtful; see the notes after them.", "values": {"magnetic_order": "antiferromagnetic", "kind_of_order_is_decided_in_this_method": true, "net_moment_μB_per_formula_unit": 0.0, "list_of_orders": [{"order": "the ground state's order (spins opposed in all of the Ag2–Ag2 pairs at 3.50 Å, all at 3.80 Å, all at 4.26 Å and all at 5.31 Å)", "energy_meV_per_magnetic_atom": -23}, {"order": "parallel spins", "energy_meV_per_magnetic_atom": 0}, {"order": "spins opposed in none of the Ag2–Ag2 pairs at 3.50 Å, none at 3.80 Å, none at 4.26 Å and all at 5.31 Å", "energy_meV_per_magnetic_atom": 5.2}, {"order": "spins opposed in none of the Ag2–Ag2 pairs at 3.50 Å, all at 3.80 Å, none at 4.26 Å and none at 5.31 Å", "energy_meV_per_magnetic_atom": 6.2}]}, "structure": {"cell": {"a": 7.563, "b": 7.767, "c": 5.572, "beta": 114.2}, "sites": [["Ag", "2a", 0, 0, 0], ["Ag", "4b", 0.0077, 0.2745, 0.5018], ["Zn", "2a", 0.5036, 0, 0.9999], ["F", "2a", 0.3341, 0, 0.1947], ["F", "2a", 0.6621, 0, 0.778], ["F", "2a", 0.9959, 0, 0.4585], ["F", "4b", 0.1429, 0.3019, 0.2446], ["F", "4b", 0.3713, 0.2045, 0.7591]], "relaxed_in": "r²SCAN", "starting_structure": "a calculated one from the Alexandria database"}, "ground_state": {"method": "r²SCAN", "program": "dft", "energy_above_hull_meV_per_atom": 63}, "notes_on_the_results": {"notes": ["By their coarse meshes of k-points, the list's energies can be several meV off.", "Started from a learned potential's guess instead, DFT relaxes the crystal into another form, with space group P-1 and 13.65 Å³ per atom, which is 5 meV per atom lower. That form is antiferromagnetic, with moments of up to 0.53 μB within atomic spheres.", "Spins are opposed in all of the Ag2–Ag2 pairs at 3.50 Å and in all at 3.80 Å. The spins form alternating (110) layers, 2.3 to 2.8 Å apart. The pairs that F bridges at over 140° are Ag–F–Ag at 4.26 Å (168°), all opposed.", "This is the lowest state found from 22 collinear starts. The list's distances and energies, per magnetic atom, are from rougher runs with fewer k-points, on one structure close to the final one. With the two compared states relaxed and with the full k-points, this state lies 4.6 meV per magnetic atom below parallel spins. In the list, the states at 0 and +5.2 are metals. The atoms that count as magnetic here are 2/3 of the Ag.", "Without a U, the gap in r²SCAN of a compound with moments on an open d shell can be several times too narrow."]}}